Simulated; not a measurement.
{"formula": "CdCr2O4", "space_group": "Fd-3m", "property": "the electronic and static permittivities, Born charges and optical vibrations at Γ", "method": {"name": "the dielectric response, starting from the crystal as relaxed in BLYP", "program": "our DFT code", "run_in": "BLYP", "as_run": ["Our DFT code calculated the response to a field and the vibrations at Γ by perturbation theory in BLYP, for the relaxed crystal, in its magnetic order and averaged over that order's domains."], "by_quantity": ["birefringence: BLYP, of the electrons alone, at long wavelengths; in size", "refractive index: BLYP, of the electrons alone, at long wavelengths"], "in_general": "Perturbation theory gives the electronic permittivity and, except in most magnets, the Born charges. Where it can't take the ground state's functional, another stands in. Harmonic vibrations give the ions' part. Against measurements, r²SCAN's electronic permittivity was typically 5% off (HSE06's 2%), at worst 31% high or 66% low, and the top frequency 3%. Across 120 crystals, r²SCAN's static permittivity was typically 4% off below 20, and 21% above. Our DFT code gives the electrons' response and force constants. A repeat uses VASP. Our own scripts take slopes where runs give only forces or Berry phases, impose symmetry and sum rules, find the modes, and apply Gonze and Lee's formulas."}, "notes": ["Our DFT code calculated the response to a field and the vibrations at Γ by perturbation theory in BLYP, for the relaxed crystal, in its magnetic order and averaged over that order's domains."], "structure": {"origin_choice": 2, "cell": {"a": 8.768}, "sites": [["Cd", "8a", 0.125, 0.125, 0.125], ["Cr", "16d", 0.5, 0.5, 0.5], ["O", "32e", 0.2689, 0.2689, 0.2689]], "relaxed_in": "BLYP", "starting_structure": "a measured one from the Crystallography Open Database"}, "values": {"electronic_permittivity": 6.06, "static_permittivity": 12.5, "refractive_index": 2.461, "birefringence": 0, "lowest_optical_vibration_at_Γ_in_cm⁻¹": 124, "highest_vibration_at_Γ_without_the_longitudinal_shift_in_cm⁻¹": 631, "highest_vibration_at_Γ_with_the_longitudinal_shift_in_cm⁻¹": 631}, "notes_on_the_results": {"notes": ["Electronic permittivity ε∞, with the ions held: 6.06. Well below the gap and above the vibrations, the mean gives a refractive index of 2.461.", "Born charges in e, as means over directions: Cd +2.42, Cr +3.08 (principal values +2.26, +2.26 and +4.72), O −2.15.", "Static permittivity, with the ions free and the cell held: 12.5. Of the 6.40 that the ions add to the mean, 4.14 comes from the vibration at 407 cm⁻¹ (kinetic energy 67% O and 33% Cr), 0.94 from that at 320 cm⁻¹ (82% Cr) and 0.80 from that at 138 cm⁻¹ (51% Cd, 33% Cr and 16% O). The polar vibrations' mean frequency, weighted by what each adds and taken over inverse squares, is 286 cm⁻¹.", "Optical vibrations at Γ, without the longitudinal shift, in cm⁻¹: 124 (×3), 138* (×3), 194 (×3), 262 (×2), 320* (×3), 360 (×3), 365 (×3), 398 (×2), 406, 407* (×3), 416 (×2), 442 (×3), 540 (×3), 540* (×3), 604, 631. Those marked * are infrared-active. The lowest one's kinetic energy is 97% Cd, and the highest one's 100% O. With the field that a long polar wave brings, the polar vibrations reach 602 cm⁻¹ at most, so the highest frequency is still the 631 of one that isn't polar."]}, "run_times": {"this_calculation": ["Our DFT code, BLYP DFPT Γ-point phonons, permittivity and Born charges with their ground state (28 atoms, 75 k-points, 144-point k-mesh for the field's response in a reduced basis, spin-polarised): 22 min on 16 vCPUs (AMD EPYC)."]}}